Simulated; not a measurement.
{"formula": "Zr2Fe2Ge2C", "space_group": "C2/m", "property": "magnetic ground state among collinear orders", "method": {"name": "r²SCAN", "program": "dft", "known_error": "On metals of V to Ni other than oxides and halides in our tests, it told rightly whether a magnet has a net moment or is an antiferromagnet in 82 of 96, made strong magnets' net moments 14% too large on average, and gave moments to 13 of 22 that have no magnetic order. Its competing phases and elements may have used one too. Put on one zero, their energies agreed within 0.13 meV per atom in nine of ten, but about one magnetic run in fifty ended in another state."}, "notes": ["The moments are spins alone, and a site's is that within a sphere whose radius is about 0.4 of its atom's shortest bond.", "r²SCAN puts the magnetic metals Cr, Fe and Co too low in energy beside many of their compounds, so one that has been made can seem unstable, most of all where that element is among its competing phases.", "Plain r²SCAN's moments in the antiferromagnetic metals that we tested were about right where the measured ones are large, but 1 to 2 μB too high where those are about 2 μB or less. Plain r²SCAN also gives moments, small or large, to many metals that have no magnetic order."], "caution": "Some of these results are doubtful; see the notes after them.", "structure": {"cell": {"a": 10.293, "b": 3.614, "c": 6.643, "beta": 123.4}, "sites": [["Zr", "4i", 0.4388, 0, 0.7195], ["Fe", "4i", 0.2045, 0, 0.0823], ["Ge", "4i", 0.1441, 0, 0.6601], ["C", "2a", 0, 0, 0]], "relaxed_in": "r²SCAN", "starting_structure": "a calculated one, made by putting other elements into a structure from the Materials Project or the Crystallography Open Database and relaxing it with the learned potential PET-OMat"}, "values": {"magnetic_order": "antiferromagnetic", "kind_of_order_is_decided_in_this_method": true, "net_moment_μB_per_formula_unit": 0.0, "site_moments_μB": {"Fe": [2.25, -2.25]}, "list_of_orders": [{"order": "the ground state's order (spins opposed in none of the Fe–Fe pairs at 2.54 Å, all at 3.72 Å, none at 5.41 Å and all at 5.45 Å)", "energy_meV_per_magnetic_atom": -55}, {"order": "spins opposed in none of the Fe–Fe pairs at 2.54 Å, all at 3.72 Å, all at 5.41 Å and all at 5.45 Å", "energy_meV_per_magnetic_atom": -25}, {"order": "parallel spins", "energy_meV_per_magnetic_atom": 0}, {"order": "spins opposed in none of the Fe–Fe pairs at 2.54 Å, none at 3.72 Å, all at 5.41 Å and none at 5.45 Å", "energy_meV_per_magnetic_atom": 54}, {"order": "spins opposed in all of the Fe–Fe pairs at 2.54 Å, all at 3.72 Å, all at 5.41 Å and none at 5.45 Å", "energy_meV_per_magnetic_atom": 180}]}, "ground_state": {"method": "r²SCAN", "program": "dft", "energy_above_hull_meV_per_atom": 47}, "notes_on_the_results": {"notes": ["By their coarse meshes of k-points, the list's energies can be several meV off.", "Spins are parallel out to 3.61 Å, and opposed in all of the Fe–Fe pairs at 3.72 Å and in all at 5.19 Å. The spins form alternating (101) layers, 1.9 Å apart.", "This is the lowest state found from 32 collinear starts. The list's distances and energies, per Fe, are from rougher runs with fewer k-points, on one structure close to the final one. With the two compared states relaxed and with the full k-points, this state lies 31 meV per Fe below parallel spins. The list leaves out further states, from +131 up."]}}